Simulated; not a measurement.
{"formula": "HfMn2SiC", "space_group": "Cmcm", "property": "Bader charges", "method": {"name": "r²SCAN, with Bader's analysis of the density", "program": "our DFT code", "known_error": "In our tests on over 100 crystals, our DFT code's and VASP's mean charges of an element differed by 0.01 e in the median, and by about 0.3 e at most, in perchlorates, where our DFT code's match a calculation with all the electrons."}, "notes": ["A Bader charge is not an oxidation state: in a salt it's usually smaller, and in an alloy it also counts how the atoms share the space.", "Our own script averages the atoms' charges, and gives any maximum of the density on a bond between two like atoms of a non-metal or metalloid to those atoms.", "Electrons between the atoms, as in an electride, count as an atom's unless the density has a maximum there.", "The values leave out spin–orbit coupling.", "The remaining notes are on the crystal's structure and ground state.", "r²SCAN can give a metal moments that are too large, or that the real one lacks, and can choose the wrong order."], "values": {"mean_charges_e": {"Hf": 1.95, "Mn": 0.26, "Si": -0.72, "C": -1.75}, "mean_basin_volumes_Å3": {"Hf": 12.7, "Mn": 11.2, "Si": 15.3, "C": 12.5}}, "structure": {"cell": {"a": 3.399, "b": 10.715, "c": 6.917}, "sites": [["Hf", "4c", 0, 0.4654, 0.25], ["Mn", "8f", 0, 0.1664, 0.0552], ["Si", "4c", 0, 0.7414, 0.25], ["C", "4a", 0, 0, 0]], "relaxed_in": "r²SCAN", "starting_structure": "a calculated one from the Alexandria database"}, "ground_state": {"method": "r²SCAN", "program": "our DFT code", "energy_above_hull_meV_per_atom": 200, "magnetic_order": "antiferromagnetic"}, "run_times": {"this_property": ["Our DFT code, r²SCAN single point with Bader charges (20 atoms, 384 k-points, spin-polarised): 2.1 min on 16 vCPUs (Intel Xeon)."]}}